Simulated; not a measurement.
{"formula": "Mg2Zn3Al2", "space_group": "C2/m", "property": "relaxed structure and formation energy", "method": {"name": "r²SCAN", "program": "dft", "known_error": "On alloys and other crystals with few anions or none in our tests, it missed measured formation enthalpies by 0.05 eV per atom and volumes by 1.5% on average. Its competing phases and elements may have used any of our builds. Put on one zero, their energies agreed within 0.13 meV per atom in nine of ten, but about one magnetic run in fifty ended in another state."}, "notes": ["A learned potential took the relaxation's first steps, and DFT finished it. No distortion of lower symmetry was looked for, except any that an order of spins or orbitals brings, so the crystal may be unstable against one.", "The hull is built from a list of measured and predicted phases of these elements, in the same method. Most of those were relaxed by a learned potential and then loosely by DFT, which in a few left the potential's cell as it was.", "The states at the Fermi level are averaged over about 0.1 eV.", "A label such as Zn1 counts that element's sites, in the structure's order.", "The formation energy is relative to hcp Mg, hcp Zn and fcc Al.", "Our list of phases has no other structure of this formula, so none was compared."], "structure": {"cell": {"a": 9.116, "b": 4.076, "c": 6.373, "beta": 98.25}, "sites": [["Mg", "4i", 0.4309, 0, 0.2658], ["Zn", "2a", 0, 0, 0], ["Zn", "4i", 0.2809, 0, 0.8497], ["Al", "4i", 0.1478, 0, 0.4288]], "relaxed_in": "r²SCAN", "before_relaxation": {"source": "a calculated one from the Alexandria database", "space_group": "C2/m", "cell": {"a": 9.092, "b": 4.118, "c": 6.533, "beta": 96.58}, "sites": [["Mg", "4i", 0.4302, 0, 0.2664], ["Zn", "2a", 0, 0, 0], ["Zn", "4i", 0.282, 0, 0.8491], ["Al", "4i", 0.1458, 0, 0.4293]]}}, "values": {"formation_energy_eV_per_atom": 0.009, "energy_above_hull_meV_per_atom": 117, "cohesive_energy_eV_per_atom": 2.14, "band_gap_eV": 0.0, "states_at_fermi_level_per_eV_per_atom": 0.3, "unenhanced_sommerfeld_coefficient_mJ_per_K2_per_mol_of_atoms": 0.7, "density_g_per_cm3": 4.23, "volume_Å3_per_atom": 16.74, "magnetic_order": "none", "dimensions_of_bonding": 3, "is_polar": false, "nearest_neighbours_Å": {"Mg–Zn": 2.78, "Zn–Al": 2.78}, "neighbours": {"Mg": "6 Zn (2 at 2.78, 1 at 2.80 and 3 at 2.83 Å), 5 Al (3 at 2.92 and 2 at 2.98 Å) and 1 Mg at 3.07 Å [cuboctahedron]", "Zn1": "4 Mg at 2.78 Å, 6 Zn (2 at 2.86 and 4 at 2.92 Å) and 2 Al at 2.87 Å [cuboctahedron]", "Zn2": "3 Al (1 at 2.78 and 2 at 2.84 Å), 4 Mg (1 at 2.80 and 3 at 2.83 Å) and 5 Zn (1 at 2.86, 2 at 2.91 and 2 at 2.92 Å) [cuboctahedron]", "Al": "4 Zn (1 at 2.78, 2 at 2.84 and 1 at 2.87 Å), 3 Al (2 at 2.82 and 1 at 2.96 Å) and 5 Mg (3 at 2.92 and 2 at 2.98 Å) [cuboctahedron]"}, "lowest_mixture_of_other_formulas": [{"formula": "MgZn2", "space_group": "P6_3/mmc", "share_of_atoms": 0.643, "formation_energy_eV_per_atom": -0.165, "structure_is_from": "the Materials Project"}, {"formula": "MgAl2", "space_group": "P6_3/mmc", "share_of_atoms": 0.214, "formation_energy_eV_per_atom": -0.012, "structure_is_from": "the Materials Project"}, {"formula": "Al", "share_of_atoms": 0.143}], "energy_above_that_mixture_meV_per_atom": 117}, "notes_on_the_results": {"notes": ["No lower state came from starting with parallel spins."]}, "run_times": {"relaxation_and_ground_state": ["The learned potential PET-MAD, first guess at the structure, which DFT may not use (7 atoms): 12 s on 4 vCPUs (AMD EPYC).", "r²SCAN single point, 4 runs (7 atoms): from 7 s (288 k-points, light settings) to 31 s (288 k-points, spin-polarised, light settings) on 4 vCPUs (Intel Xeon), summing to 67 s.", "r²SCAN single point (7 atoms, 768 k-points): 6 s on 16 vCPUs (AMD EPYC).", "r²SCAN relaxation, 2 runs (7 atoms): 6 s (360 k-points, 6 steps) and 10 s (768 k-points, 5 steps) on 16 vCPUs (AMD EPYC).", "r²SCAN single point with band energies (7 atoms, 400 k-points, bands at 546 k-points): 8 s on 16 vCPUs (AMD EPYC).", "Together these used 13 vCPU-minutes."]}}